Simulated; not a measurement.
{"what": "The passage of one Ni atom through monolayer 1H-MoS₂ with two S vacancies, one in each face and as close as they can be, at 6% biaxial tension.", "series": ["Metals through monolayer 1H-MoS₂ with two S vacancies, one in each face and as close as they can be, at 6% biaxial tension (the metal changes)", "Ni through monolayer 1H-MoS₂ with two S vacancies, one in each face and as close as they can be, under biaxial tension (the strain changes)"], "method": "Plane-wave PAW DFT in our DFT code, with a smooth cutoff about 480 eV, Gaussian smearing of 0.01 eV, a dipole correction and a search for lower electronic states at each minimum and top. Structures, and every value that names no other method, are from r²SCAN+rVV10 on Γ alone, at its own lattice constant. The values of HSE06+rVV10, rev-vdW-DF2, RPBE are single points at those structures, and not their own minima or saddles. HSE06's rVV10 has our DFT code's own fitted damping. RPBE has no dispersion. Each value under energies includes the change that r²SCAN+rVV10 gave on a Γ-centred 3×3 k-mesh. The periodic cell is neutral, with one guest, and the sheet free-standing, with no substrate, metal film or field. Energies are static, with no zero-point or thermal terms, and with collinear spin and no spin–orbit coupling.", "search": "The learned potential PET-MAD-S 1.6 proposed the structures: it dropped the atom on up to ten spots of each face (or of one, where they're alike) and put it at 16 random places in the sheet, all within 2.5 Å of the defect's middle, and relaxed 1 way through, of which 1 had its minima relaxed in DFT. The minima and tops given here were then relaxed in r²SCAN+rVV10, with every atom free and the cell fixed, the tops by a climbing elastic band. The atom was also dropped into the widest channel in r²SCAN+rVV10 itself. The path is the lowest over all those hops, which may be joined through copies by symmetry. Hops that looked far lower than the highest weren't climbed. No path was tried on which the atom stays behind in place of one of the sheet's, so a lower route may exist.", "lab_check": "The barriers are unchecked, as we found no measured one for a metal's passage through a known opening. Against related measurements, mostly on supported sheets or bulk crystals, r²SCAN+rVV10 missed two of our marks. Taking a top under the free atom's energy plus 0.3 eV as passable, it gave 4 of 5 reported outcomes (3 of them inferred with DFT's help), but not the only one that was blocked, Au at bilayer silica. For K on graphene it gave a binding 46% (0.46 eV) stronger, and a height just over 7% lower, than those on graphite, against marks of 25% and 7%. It met our marks on 6 bond lengths in graphene's holes (1.2% off on average; 4 are EXAFS fits of N-doped carbon powders) and on adatoms' sites and magnetism (5 of 6 right, but not Co's site).", "known_errors": "The search can miss a lower path or minimum. A second one, with other random starts and twice the effort, moved 5 of 58 random cases' barriers by over 0.1 eV: one down by 0.4 eV (53%), and four up by 8 to 14%. Another learned potential led DFT to a barrier over 0.1 eV lower in 2 of 27 (by 4 to 5%), and to such a deeper minimum in 1 of 28 (by 7% of its binding). Cells about twice as large moved 10 barriers by 0.05 eV on average (1.5% of their mean, but 45% of the smallest), and their binding energies by up to 7%, though the cases that depend most on the k-mesh weren't among them. In 4 cases VASP, on the same structures, differed by up to 0.02 eV in the barrier (at most 8%) and up to 0.13 eV in the binding energy (29% of that one).", "definitions": "A minimum counts if the guest has pulled none of the sheet's atoms from its place and lies within 3.3 Å of the defect's axis, or else only where no other was found. A landing is the lowest such one that an atom dropped from that side relaxed into, which can lie within the sheet, or at which the proposed paths stopped at over 2.1 Å from the middle on that side, if the way from there has the same top. A barrier is the path's top over that landing, so it leaves out the energy to get away again afterwards. The binding energy is the free atom's and the empty sheet's, less that of the deepest minimum that counts, which needn't lie on the path. A height is over the sheet's middle plane, as that lies about the atom. The solid metal is fcc Ni.", "doubts": ["Some of these results are doubtful; see the notes after them."], "empty_sheet": {"cell": "Mo27S52", "unstrained_lattice_constant_A": 3.172, "faces_are_alike": true, "widest_straight_channel_radius_to_the_nuclei_A": 1.88, "cell_moment_muB": {"r²SCAN+rVV10": 0.0, "HSE06+rVV10": 0.0, "rev-vdW-DF2": 0.0, "RPBE": 0.0}, "highest_filled_and_lowest_empty_level_from_the_upper_vacuum_eV": {"r²SCAN+rVV10": [-5.77, -5.45], "HSE06+rVV10": [-6.1, -5.48]}, "about": "This is the lowest form that was found from starts near the plain cut. One whose atoms have hopped to other sites could be lower.", "largest_move_as_the_opening_relaxed_A": 0.12}, "free_atom_moment_muB": {"r²SCAN+rVV10": 2.0, "HSE06+rVV10": 2.0, "rev-vdW-DF2": 2.0, "RPBE": 2.0}, "outcome": "A negative barrier means that those single points put the top's structure under the landing's, so that they show no barrier at that structure. In r²SCAN+rVV10 the opening holds the atom 1.6 eV more tightly than the perfect sheet does, so getting away costs more than passing.", "energies": {"barrier_from_above_eV": {"r²SCAN+rVV10": 0.0, "HSE06+rVV10": 0.0, "rev-vdW-DF2": -0.03, "RPBE": 0.01}, "binding_energy_eV": {"r²SCAN+rVV10": 5.13, "HSE06+rVV10": 4.5, "rev-vdW-DF2": 5.02, "RPBE": 3.93}, "top_over_the_free_atom_eV": {"r²SCAN+rVV10": -5.12, "HSE06+rVV10": -4.5, "rev-vdW-DF2": -5.05, "RPBE": -3.93}, "deepest_minimum_over_the_solid_metal_eV": {"r²SCAN+rVV10": -0.28}, "top_over_the_solid_metal_eV": {"r²SCAN+rVV10": -0.28}, "deepest_minimum_over_an_adatom_on_the_perfect_sheet_eV": {"r²SCAN+rVV10": -1.56, "HSE06+rVV10": -1.91, "rev-vdW-DF2": -1.33, "RPBE": -1.07}, "top_over_an_adatom_on_the_perfect_sheet_eV": {"r²SCAN+rVV10": -1.56, "HSE06+rVV10": -1.91, "rev-vdW-DF2": -1.36, "RPBE": -1.07}}, "agreement": {"barrier_from_above": "The 4 functionals span 0.04 eV, and differ in sign.", "binding_energy": "The 4 functionals span 1.20 eV (23% of r²SCAN+rVV10's value), and agree on the sign.", "top_over_the_free_atom": "The 4 functionals span 1.19 eV (23% of r²SCAN+rVV10's value), and agree on the sign."}, "landing_from_above": {"height_A": 0.29, "nearest_neighbours_A": {"Mo": [2.28, 2.28, 2.29]}, "guest_hirshfeld_moment_muB": 0.03, "guest_bader_charge_e": -0.5, "largest_move_of_a_sheet_atom_A": 0.44, "cell_moment_muB": {"r²SCAN+rVV10": 2.0, "HSE06+rVV10": 2.0, "rev-vdW-DF2": 0.0, "RPBE": 2.0}, "highest_filled_and_lowest_empty_level_from_the_upper_vacuum_eV": {"r²SCAN+rVV10": [-5.82, -5.62], "HSE06+rVV10": [-6.14, -5.45]}}, "top_of_the_path": {"height_A": 0.23, "nearest_neighbours_A": {"Mo": [2.27, 2.27, 2.28]}, "guest_hirshfeld_moment_muB": 0.01, "guest_bader_charge_e": -0.51, "largest_move_of_a_sheet_atom_A": 0.44, "cell_moment_muB": {"r²SCAN+rVV10": 2.0, "HSE06+rVV10": 2.0, "rev-vdW-DF2": 0.0, "RPBE": 0.0}, "highest_filled_and_lowest_empty_level_from_the_upper_vacuum_eV": {"r²SCAN+rVV10": [-5.83, -5.67], "HSE06+rVV10": [-6.14, -5.5]}, "energy_of_bending_the_sheet_alone_eV": 0.43}, "path": {"about": "From above to below, in r²SCAN+rVV10, without the finer mesh. Energies count from the landing from above, and the images' include the smearing's entropy.", "steps": [{"minimum_eV": 0.0, "height_A": 0.29, "nearest_neighbours_A": {"Mo": [2.28, 2.28, 2.29]}}, {"hop": "climbed", "top_eV": 0.0, "images_height_A": [0.29, 0.23, -0.0, -0.27, -0.29], "images_eV": [0.0, 0.0, -0.02, 0.0, 0.0], "images_cell_moment_muB": [2.0, 2.0, 2.0, 2.0, 2.0]}, {"minimum_eV": 0.0, "height_A": -0.29, "nearest_neighbours_A": {"Mo": [2.28, 2.28, 2.29]}}], "crosses_this_far_from_the_axis_A": 0.0}, "structures": {"about": "Cartesian positions in Å, from r²SCAN+rVV10, of the guest and of 24 of the sheet's atoms about its way.", "cell": [[15.132, 8.737, 0.0], [-15.132, 8.737, 0.0], [0.0, 0.0, 17.0]], "empty": ["Mo 3.30 -1.90 0.00", "Mo 1.60 0.91 0.00", "S 3.27 0.02 1.50", "S 3.27 0.02 -1.50", "Mo 5.02 0.98 0.00", "Mo -1.61 0.93 0.00", "Mo -3.36 3.86 0.00", "S -1.65 2.82 1.50", "S -1.65 2.82 -1.50", "Mo 0.00 3.81 0.00", "S 1.65 2.81 1.50", "S 1.65 2.81 -1.50", "Mo 3.35 3.85 0.00", "Mo -1.66 -4.83 0.00", "Mo -3.30 -1.90 0.00", "S -1.61 -2.84 1.50", "S -1.61 -2.84 -1.50", "Mo 1.66 -4.83 0.00", "Mo 0.01 -1.84 0.00", "S 1.62 -2.84 1.50", "S 1.62 -2.84 -1.50", "Mo -5.02 0.98 0.00", "S -3.27 0.02 1.50", "S -3.27 0.02 -1.50"], "landing_from_above": ["Ni -0.04 -0.02 0.29", "Mo 3.37 -1.95 0.01", "Mo 1.93 1.11 -0.05", "S 3.42 0.03 1.50", "S 3.44 -0.01 -1.52", "Mo 5.12 0.97 -0.01", "Mo -1.95 1.19 0.00", "Mo -3.41 3.97 0.00", "S -1.74 3.02 1.53", "S -1.74 3.02 -1.53", "Mo -0.01 3.89 0.01", "S 1.74 2.95 1.50", "S 1.72 2.99 -1.52", "Mo 3.40 3.94 -0.01", "Mo -1.72 -4.92 0.00", "Mo -3.38 -1.95 0.00", "S -1.71 -2.99 1.50", "S -1.72 -2.99 -1.50", "Mo 1.74 -4.94 0.00", "Mo 0.05 -2.28 0.00", "S 1.74 -3.02 1.53", "S 1.75 -3.01 -1.53", "Mo -5.12 0.97 0.00", "S -3.44 0.01 1.50", "S -3.45 0.00 -1.50"], "top_of_the_path": ["Ni -0.04 -0.02 0.22", "Mo 3.37 -1.95 0.01", "Mo 1.93 1.11 -0.04", "S 3.43 0.03 1.50", "S 3.44 -0.01 -1.52", "Mo 5.12 0.97 -0.02", "Mo -1.95 1.19 0.01", "Mo -3.40 3.97 0.00", "S -1.74 3.02 1.53", "S -1.73 3.02 -1.52", "Mo -0.01 3.89 0.01", "S 1.74 2.95 1.50", "S 1.71 2.98 -1.52", "Mo 3.40 3.94 -0.02", "Mo -1.72 -4.92 0.00", "Mo -3.38 -1.95 0.00", "S -1.71 -2.99 1.50", "S -1.72 -2.98 -1.50", "Mo 1.74 -4.93 0.00", "Mo 0.05 -2.28 0.01", "S 1.74 -3.02 1.53", "S 1.75 -3.01 -1.52", "Mo -5.12 0.97 0.00", "S -3.45 0.01 1.50", "S -3.44 0.00 -1.50"]}, "notes_on_the_results": {"doubts": ["The program couldn't confirm that the top is a first-order saddle.", "Another proposed path gave no reliable top, and could be lower."]}, "run_times": ["relaxation with r²SCAN+rVV10 in our DFT code (3 atoms): 6 s on 8 vCPUs (AMD EPYC).", "starting structures, relaxed by the learned potential PET-MAD-S 1.6 (79 atoms): 60 s on 4 vCPUs (AMD EPYC).", "r²SCAN+rVV10 relaxations in our DFT code, with searches for lower electronic states, 17 runs (79 to 80 atoms): 336 to 1,759 s each on 16 vCPUs (AMD EPYC, Intel Xeon, Intel Xeon 6975P-C).", "a search for resting places and paths, by the learned potential PET-MAD-S 1.6 (80 atoms): 158 s on 8 vCPUs (AMD EPYC).", "r²SCAN+rVV10 climbing elastic band in our DFT code, with a search for lower electronic states at its top, 3 runs (80 atoms): 334 to 1,728 s each on 16 vCPUs (AMD EPYC, Intel Xeon).", "single points in our DFT code, with searches for lower electronic states, by r²SCAN+rVV10, rev-vdW-DF2, RPBE, 5 runs (1 to 80 atoms): 107 to 2,477 s each on 16 vCPUs (AMD EPYC, AMD EPYC 9755, Intel Xeon).", "HSE06+rVV10 single point in our DFT code, started from r²SCAN+rVV10's, with searches for lower electronic states, 3 runs (80 atoms): 101 to 109 s each on one H100.", "single points in our DFT code, with searches for lower electronic states, by r²SCAN+rVV10 (79 atoms): 371 s on 16 vCPUs (AMD EPYC).", "HSE06+rVV10 single point in our DFT code, started from r²SCAN+rVV10's, with searches for lower electronic states (1 atoms): 30 s on one H200.", "HSE06+rVV10 single point in our DFT code, started from r²SCAN+rVV10's, with searches for lower electronic states (79 atoms): 2,176 s on 16 vCPUs (AMD EPYC).", "r²SCAN+rVV10 relaxation of the solid metal in our DFT code (1 atoms): 8 s on 8 vCPUs (AMD EPYC)."]}